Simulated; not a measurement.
{"formula": "GeAs2Se4", "space_group": "R-3m", "property": "surface energy and band edges", "of": {"face": "(0 0 0 1)", "termination": "Se, with As at 1.42 Å beneath it as cut"}, "method": {"name": "r²SCAN+rVV10 on a slab, with HSE06 for the band edges that are marked so", "program": "dft", "known_error": "In our tests on ten faces, ionisation energies were on average 0.4 eV off in HSE06 and 0.8 in r²SCAN, and up to 1.1 and 1.7 too low (MgO), and seven faces' affinities 0.3 and 0.4 eV off on average, and up to 0.9 and 1.2; the surface energy is untested."}, "notes": ["Layers, chains or molecules can stay where the learned potential left them, with forces under the limit, so the outer atoms' moves are unsure.", "The cut breaks no bond between nearest neighbours.", "The slab is bare and stoichiometric. A learned potential (PET-OMat) chose its cut and starting positions, from which r²SCAN+rVV10 relaxed it, with its middle held. A reconstruction may have been missed."], "caution": "The crystal's structure or ground state is in some doubt; see the notes after the results.", "structure": {"cell": {"a": 3.82, "c": 37.696}, "sites": [["Ge", "3a", 0, 0, 0], ["As", "6c", 0, 0, 0.4239], ["Se", "6c", 0, 0, 0.1282], ["Se", "6c", 0, 0, 0.2896]], "relaxed_in": "r²SCAN+rVV10", "starting_structure": "a calculated one, made by putting other elements into a structure from the Materials Project or the Crystallography Open Database and relaxing it with the learned potential PET-OMat", "slab": {"atoms": 14, "thickness_A": 25.1, "surface_cell": {"a": 3.82, "b": 3.82, "gamma": 120.0}}}, "values": {"surface_energy_J_per_m2": 0.17, "cleavage_energy_meV_per_A2": 21.0, "ionisation_energy_eV": 5.14, "electron_affinity_eV": 4.52, "ionisation_energy_hse06_eV": 5.23, "electron_affinity_hse06_eV": 4.4, "gap_at_face_eV": 0.62, "tensile_surface_stress_averaged_over_directions_N_per_m": 0.1, "outer_atoms_move_out_from_slab_middle_A": {"Se": -0.01}}, "ground_state": {"method": "r²SCAN+rVV10", "program": "dft", "energy_above_hull_meV_per_atom": 73, "magnetic_order": "none"}, "notes_on_the_results": {"notes": ["The remaining notes are on the crystal's structure and ground state.", "At its size, the gap in r²SCAN+rVV10 is typically 20 to 40% too narrow, by our tests, and can be under half the real one."]}, "run_times": {"this_property": ["The learned potential PET-OMat, first guess at the structure, which DFT may not use (7 atoms): 8 s on 4 vCPUs (AMD EPYC).", "The learned potential PET-OMat, screening and relaxations of candidate slabs, 3 runs (at most 128 atoms): from 54 s (1 face) to 2.8 min (15 faces) on 16 vCPUs, summing to 5.0 min.", "r²SCAN+rVV10 relaxation in a fixed cell (7 atoms, 36 k-points, cell with vacuum, 4 steps): 17 s on 4 vCPUs (Intel Xeon Platinum 8124M).", "r²SCAN+rVV10 single point, 6 runs: from 6 s (7 atoms, 25 k-points, cell with vacuum) to 20 s (7 atoms, 264 k-points) on 4 vCPUs (AMD EPYC), summing to 76 s.", "r²SCAN+rVV10 single point, 14 runs: from 9 s (14 atoms, 96 k-points) to 99 s (84 atoms, 12 k-points, cell with vacuum) on 16 vCPUs (AMD EPYC), summing to 8.1 min.", "r²SCAN+rVV10 relaxation in a fixed cell, 9 runs (cell with vacuum): from 9 s (14 atoms, 36 k-points, 4 steps) to 2.3 min (84 atoms, 6 k-points, 7 steps) on 16 vCPUs (AMD EPYC), summing to 9.6 min.", "r²SCAN+rVV10 single point with band energies, 5 runs (cell with vacuum): from 9 s (14 atoms, 64 k-points, bands at 16 k-points) to 3.5 min (84 atoms, 8 k-points, bands at 17 k-points) on 16 vCPUs (AMD EPYC), summing to 8.2 min.", "r²SCAN+rVV10 single point with band energies, 2 runs (7 atoms, bands at 1 k-point): 6 s (98 k-points) and 7 s (128 k-points) on 4 vCPUs (AMD EPYC).", "HSE06 single point with band energies (7 atoms, 98 k-points, bands at 7 k-points): 18 s on 16 vCPUs (AMD EPYC).", "HSE06 single point, 5 runs (cell with vacuum): from 10 s (7 atoms, 25 k-points) to 8.5 min (56 atoms, 6 k-points) on 16 vCPUs (AMD EPYC), summing to 18 min.", "Together these used 13 vCPU-hours.", "These runs were for 5 cuts of its faces together."]}}